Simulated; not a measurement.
{"film": "amorphous WO₃", "guest": "Cd", "method": "Plane-wave PAW DFT in our DFT code, at Γ, in fixed periodic cells with one added atom of the guest. Many starts were proposed by a learned potential, and r²SCAN found every structure here, with a cutoff of 330 eV, coarse grids and a held total spin. Energies are single points at those structures, with a free spin and the program's search for lower electronic states, in r²SCAN, r²SCAN+rVV10 and PBEsol at 570 eV, and in HSE06 and DD-PBE0 at 510 eV. (The cutoffs are smooth, and the program's warnings quote their upper ends, 10% higher.) Another method may prefer another site, spin or path than r²SCAN's. DD-PBE0 is PBE0 with 1/ε∞ of exact exchange, here 0.29. A full shell with a wide gap was tested for a magnetic state only in r²SCAN. There is no spin–orbit coupling, and no thermal or zero-point term. A cell's highest filled and lowest empty Kohn–Sham levels are given where they lie at the guest, shifted for its images, which can put them outside the gap.", "cells": "The film is modelled by 6 periodic cells, with no surface, which were chosen from 7 for a low energy and a wide gap. First the learned potential PET-MAD-S 1.6 quenched them from the melt at a median rate of about 70 K/ps, with springs to keep hot anions from pairing. r²SCAN, in an earlier build of our DFT code, then aged each by keeping whichever of over 100 local disturbances lowered it, and r²SCAN+rVV10 relaxed it to zero stress. The cells that are wide enough to use are open ones, with large voids and many terminal O. This record uses 2 of them.", "check_against_measurements": "We found no measured energy of solution or charge level to check these against. Ten ions' bonds in silica, two silicate glasses and As₂Se₃ were a mean of 3.7% from those in X-ray absorption, and mostly too long, which missed our mark of 3%. The measured ions have compensating charges nearby, which these lack, and six are in a glass of another composition.", "known_errors": "Cells scatter by a median 0.14 eV, and in 10 trials another seed's first search moved the stablest energy by a mean of 0.15 eV (each about 6% of a typical one), and at worst by 0.65 eV. In cells four times as large, 9 energies at charge +1 moved by a mean of 0.02 eV (about 1%), 16 at +2 by 0.10 eV (2%), and 10 at higher charges by 0.25 eV (5%), and at worst by 0.53 eV. About a tenth of charged sites have a potential that is centred away from the guest, and can be further off. VASP's r²SCAN, at the same structures, differed from 21 energies of solution by a mean of 0.04 eV (1.5%). A search twice as hard found a site over 0.1 eV lower for 16 of 81 charges, and ended that much higher for 3. Real films have rarer and deeper sites, and other defects, than a few small cells do, and their density may differ.", "film_alone": {"atoms_in_a_cell": {"O": 81, "W": 27}, "density_g_per_cm3": 5.0, "gap_at_Γ_eV": {"r²SCAN": 2.71, "r²SCAN+rVV10": 2.71, "PBEsol": 2.35, "HSE06": 3.7, "DD-PBE0": 4.81}}, "definitions": "An energy of solution is that of moving one atom from its own crystal (hcp Cd, relaxed in each semilocal method on a dense mesh), or from the vacuum, to the lowest site found in a cell. Any electrons go to or from the middle of that method's gap. A real contact sets another Fermi level, and each eV higher adds the charge × 1 eV, so a negative energy needn't mean that the metal dissolves. A charge is the whole cell's, and needn't be the guest's oxidation state. Its images are corrected by Kumagai and Oba's scheme. Charges from 0 to +2 were tried. A learned potential relaxed over 100 starts in a cell, in its voids and its bonds, and at each charge r²SCAN relaxed the lowest few and some others. In cell 1 r²SCAN also started from low sites found there for Au, Cu and Pt. In cell 2 r²SCAN also started from low sites found there for Zn, Mn and Pd. The guest replaces no atom, so a slow reaction with the film could end lower. A charge has values only if r²SCAN leaves no loose electron, hole or spin in the film in at least half of the cells, though the film's own bonds may take up or give a pair of electrons. A level under 0 or over the gap lies in a band. Two of the film's atoms count as bonded up to 0.33 Å over their covalent radii's sum, unless both are Si, Ge, B or P and they share two or more N, O or C neighbours. A bond is listed as broken or made only if their distance also changes by over 0.5 Å, and a metal's contacts with metals, Si or Ge aren't listed.", "stablest_charge_at_mid-gap": {"r²SCAN": "+2", "r²SCAN+rVV10": "+2", "PBEsol": "+2", "HSE06": "+2", "DD-PBE0": "+2"}, "its_mean_energy_of_solution_eV": {"from_its_crystal": {"r²SCAN": -3.76, "r²SCAN+rVV10": -3.48, "PBEsol": -3.01}, "from_the_free_atom": {"r²SCAN": -4.83, "r²SCAN+rVV10": -4.81, "PBEsol": -4.2, "HSE06": -5.37, "DD-PBE0": -5.59}}, "methods_agree_on": {"the_sign_from_its_crystal": true, "the_sign_from_the_free_atom": true}, "by_charge": {"+2": {"mean_from_its_crystal_eV": {"r²SCAN": -3.76, "r²SCAN+rVV10": -3.48, "PBEsol": -3.01}, "mean_from_the_free_atom_eV": {"r²SCAN": -4.83, "r²SCAN+rVV10": -4.81, "PBEsol": -4.2, "HSE06": -5.37, "DD-PBE0": -5.59}, "r²SCAN_lowest_sites": {"cell 1": {"from_its_crystal_eV": -3.51, "charge_correction_in_that_eV": 0.37, "film's_bonds_changed": {"broken": {"W–O": 7}, "made": {"W–O": 7}}, "neighbours_Å": "O 2.13, O 2.17, O 2.22, O 2.27, O 2.42", "guest's_Bader_charge_e": 1.49, "cell's_moment_μB": 0, "atoms_within_3.6_Å_of_the_guest_xyz": "O -1.14 1.17 -1.37; O 0.90 -0.69 1.85; O 1.27 -0.96 -1.55; O -1.91 -1.14 0.46; O 1.69 1.73 0.17; O 2.86 -1.85 0.29; W 2.39 -1.56 2.00; W 3.00 -0.90 -1.75"}, "cell 2": {"from_its_crystal_eV": -4.02, "charge_correction_in_that_eV": 0.42, "film's_bonds_changed": {"broken": {"W–O": 9}, "made": {"W–O": 6}}, "neighbours_Å": "O 2.10, O 2.11, O 2.19, O 2.29", "guest's_Bader_charge_e": 1.47, "cell's_moment_μB": 0, "atoms_within_3.6_Å_of_the_guest_xyz": "O 1.05 1.69 0.67; O -0.02 -2.09 -0.30; O -0.78 -0.06 2.05; O -1.91 0.15 -1.25; O -1.00 2.74 -1.35; W -2.64 1.72 -1.27"}}}}, "charges_with_no_value": {"0": "In r²SCAN an electron lies in the film, away from the guest, in most or all of the cells.", "+1": "In r²SCAN an electron lies in the film, away from the guest, in most or all of the cells."}, "doubts": ["Some of these results are doubtful; see the notes after them."], "notes_on_the_results": {"doubts": ["At charge +2 in cell 1, the film ends 0.38 eV lower in r²SCAN once the guest is taken out again, and that gain isn't counted.", "At charge +2 in cell 2, a site that was lower only by the film's own settling was passed over."]}, "run_times": ["the guest's starting places, by geometry alone, 2 runs: 6 to 7 s each on 4 vCPUs (AMD EPYC 9755).", "relaxations with a learned potential, and not DFT, 12 runs (109 atoms): 4 to 12 s each on one shared H100.", "relaxations at each charge, in r²SCAN at the searches' cutoff, in our DFT code, 2 runs (109 atoms): 49 to 50 s each on one H100.", "relaxations at each charge, in r²SCAN at the searches' cutoff, in our DFT code, 4 runs (109 atoms): 2 to 426 s each on 4 vCPUs (AMD EPYC 9755).", "relaxations of the film with the guest taken out, in r²SCAN at the searches' cutoff, in our DFT code, 5 runs (108 atoms): 165 to 559 s each on 4 vCPUs (AMD EPYC 9755).", "single points in r²SCAN, with the search for lower states, in our DFT code, 3 runs (108 atoms): 115 to 152 s each on 8 vCPUs (AMD EPYC 9755).", "single points in r²SCAN, then r²SCAN+rVV10, then PBEsol, with the search for lower states, in our DFT code, 4 runs (108 to 109 atoms): 149 to 276 s each on 8 vCPUs (AMD EPYC, AMD EPYC 9755).", "single points in HSE06, then DD-PBE0, with the search for lower states, in our DFT code, 2 runs (108 atoms): 16 to 29 s each on one H200.", "single points in HSE06, then DD-PBE0, with the search for lower states, in our DFT code, 2 runs (109 atoms): 22 s each on one H100.", "the free atom in r²SCAN, in our DFT code (1 atoms): 21 s on 8 vCPUs (AMD EPYC).", "the free atom in r²SCAN+rVV10, in our DFT code (1 atoms): 33 s on 8 vCPUs (AMD EPYC).", "the free atom in PBEsol, in our DFT code (1 atoms): 8 s on 8 vCPUs (AMD EPYC).", "the free atom in HSE06, in our DFT code (1 atoms): 29 s on 8 vCPUs (AMD EPYC).", "the free atom in DD-PBE0, in our DFT code (1 atoms): 69 s on 8 vCPUs (AMD EPYC 9755).", "the guest's own crystal, relaxed in r²SCAN, in our DFT code (2 atoms): 21 s on 8 vCPUs (AMD EPYC).", "the guest's own crystal, relaxed in r²SCAN+rVV10, in our DFT code (2 atoms): 26 s on 8 vCPUs (AMD EPYC).", "the guest's own crystal, relaxed in PBEsol, in our DFT code (2 atoms): 16 s on 8 vCPUs (AMD EPYC)."]}